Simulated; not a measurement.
{"formula": "CsPH2", "space_group": "Imm2", "property": "spin–orbit splittings at the band edges", "method": {"name": "r²SCAN with spin–orbit coupling", "program": "dft", "known_error": "In our tests on 11 semiconductors with no atom heavier than tellurium, r²SCAN's split-off energies were typically 5% under the measured ones (in Carrier and Wei, arXiv:cond-mat/0403409), while its gaps are usually too narrow, and its spin splittings have had only one test against measurement (Sakano et al., arXiv:1205.3005)."}, "notes": ["The bands, and so the gap, were made self-consistent with spin–orbit coupling, with no atom moved.", "Coordinates of k are in the reciprocal axes of the conventional cell.", "The remaining notes are on the crystal's structure and ground state.", "The gap in r²SCAN+rVV10 is typically 20 to 30% too narrow, by our tests."], "values": {"r²SCAN_gap_without_the_coupling_eV": 2.11, "r²SCAN_gap_with_the_coupling_eV": 2.11, "valence_top_at": "Γ", "conduction_bottom_at": "zone-boundary point k = (0.5, 0.5, 0)", "valence_spin_splitting_meV": 0, "valence_spin_splitting_coefficient_α_eV_Å": "under 0.05", "conduction_spin_splitting_meV": 0, "conduction_spin_splitting_coefficient_α_eV_Å": "under 0.05"}, "structure": {"cell": {"a": 4.601, "b": 5.933, "c": 7.538}, "sites": [["Cs", "2a", 0, 0, 0], ["P", "2a", 0, 0, 0.482], ["H", "4c", 0.2249, 0, 0.6127]], "relaxed_in": "r²SCAN+rVV10", "starting_structure": "a calculated one from the Alexandria database"}, "ground_state": {"method": "r²SCAN+rVV10", "program": "dft", "energy_above_hull_meV_per_atom": 27, "magnetic_order": "none"}, "notes_on_the_results": {"notes": ["Without the coupling, neither edge is a threefold level that lies clear of the other bands, so no split-off energy is given.", "Spins at the valence edge: the band's two branches lie within 1 meV of each other. Near Γ they have no splitting that is linear in k, or one with a coefficient under 0.05 eV Å.", "Spins at the conduction edge: the band's two branches lie within 1 meV of each other. Near the zone-boundary point k = (0.5, 0.5, 0) they have no splitting that is linear in k, or one with a coefficient under 0.05 eV Å. The fit gives about 0.030, which is too small to be resolved here.", "The remaining notes are on the crystal's structure and ground state.", "The crystal lies 27 meV per atom above another structure of this formula, one from our own calculations in space group P2_1."]}, "run_times": {"this_property": ["r²SCAN single point, 2 runs (4 atoms): 4 s (96 k-points) and 5 s (384 k-points) on 4 vCPUs.", "r²SCAN single point with band energies, 2 runs (4 atoms, 96 k-points): 4 s (bands at 9 k-points) and 6 s (bands at 102 k-points) on 4 vCPUs (AMD EPYC).", "r²SCAN+SOC single point with band energies (4 atoms, 96 k-points, with a search for the band edges over many further k-points): 5 s on 16 vCPUs (AMD EPYC).", "Together these used 2.6 vCPU-minutes."]}}